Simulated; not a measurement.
{"formula": "C16H15NO3S", "space_group": "P-1", "property": "electric field gradients and quadrupole couplings", "method": {"name": "r²SCAN+rVV10", "program": "dft", "known_error": "In our tests on 74 crystals, 83 quadrupole couplings of various elements lay typically 10% from the measured ones, and within 25% four times in five, though small ones can be far off."}, "notes": ["The gradients are for atoms at rest. Vzz is the tensor's principal value of largest size. A coupling is the size of eQVzz/h, for the isotope's tabulated quadrupole moment Q (Stone, IAEA, INDC(NDS)-0833, 2021). A site's number counts its element's sites in the structure's order.", "Our tests had no ²H, and no ¹⁴N in a molecule. Where water or a CH₃, NH₃ or NH₄ group turns, a measured coupling is an average, and can be far smaller.", "The remaining notes are on the crystal's structure and ground state.", "In a crystal of molecules, the gap in r²SCAN+rVV10 was typically 35 to 45% narrower than by G₀W₀ in our tests."], "caution": "Some of these results are doubtful; see the notes after them.", "structure": {"cell": {"a": 8.234, "b": 9.515, "c": 9.669, "alpha": 78.91, "beta": 65.04, "gamma": 78.07}, "sites": [["C", "2i", 0.0645, 0.2893, 0.0962], ["C", "2i", 0.0632, 0.4873, 0.2012], ["C", "2i", 0.1342, 0.1672, 0.019], ["C", "2i", 0.1127, 0.5251, 0.7624], ["C", "2i", 0.133, 0.5985, 0.243], ["C", "2i", 0.1768, 0.3729, 0.1122], ["C", "2i", 0.2293, 0.0573, 0.3702], ["C", "2i", 0.2513, 0.1072, 0.4863], ["C", "2i", 0.2207, 0.9116, 0.377], ["C", "2i", 0.2647, 1.0117, 0.6106], ["C", "2i", 0.2371, 0.8139, 0.4984], ["C", "2i", 0.2588, 0.8657, 0.614], ["C", "2i", 0.2785, 0.4292, 0.678], ["C", "2i", 0.3213, 0.1295, 0.9576], ["C", "2i", 0.3641, 0.3339, 0.0478], ["C", "2i", 0.4346, 0.2117, 0.9718], ["H", "2i", 0.0477, 0.1034, 0.0067], ["H", "2i", 0.0238, 0.6835, 0.2948], ["H", "2i", 0.2172, 0.1325, 0.2747], ["H", "2i", 0.2388, 0.3344, 0.6598], ["H", "2i", 0.199, 0.8738, 0.2883], ["H", "2i", 0.2581, 0.2211, 0.479], ["H", "2i", 0.2329, 0.6495, 0.1389], ["H", "2i", 0.3235, 0.4808, 0.3057], ["H", "2i", 0.2819, 0.0486, 0.7022], ["H", "2i", 0.23, 0.7007, 0.5016], ["H", "2i", 0.3797, 0.0337, 0.8987], ["H", "2i", 0.3597, 0.481, 0.5654], ["H", "2i", 0.3641, 0.3934, 0.7423], ["H", "2i", 0.453, 0.395, 0.0613], ["H", "2i", 0.4208, 0.8221, 0.0747], ["O", "2i", 0.2097, 0.5409, 0.3537], ["O", "2i", 0.2616, 0.8191, 0.8878], ["O", "2i", 0.4497, 0.6417, 0.7045], ["N", "2i", 0.1155, 0.6455, 0.8291], ["S", "2i", 0.2872, 0.7417, 0.7651]], "relaxed_in": "r²SCAN+rVV10", "starting_structure": "a measured one from the Crystallography Open Database"}, "values": {"sites": {"C1": {"Vzz_1e21_V_per_m2": -2.91, "asymmetry": 0.41}, "C2": {"Vzz_1e21_V_per_m2": 1.35, "asymmetry": 0.4}, "C3": {"Vzz_1e21_V_per_m2": 2.41, "asymmetry": 0.39}, "C4": {"Vzz_1e21_V_per_m2": -3.1, "asymmetry": 0.47}, "C5": {"Vzz_1e21_V_per_m2": 3.54, "asymmetry": 0.35}, "C6": {"Vzz_1e21_V_per_m2": 2.31, "asymmetry": 0.27}, "C7": {"Vzz_1e21_V_per_m2": 3.65, "asymmetry": 0.04}, "C8": {"Vzz_1e21_V_per_m2": 3.03, "asymmetry": 0.11}, "C9": {"Vzz_1e21_V_per_m2": 3.08, "asymmetry": 0.12}, "C10": {"Vzz_1e21_V_per_m2": 3.02, "asymmetry": 0.26}, "C11": {"Vzz_1e21_V_per_m2": 3.22, "asymmetry": 0.27}, "C12": {"Vzz_1e21_V_per_m2": -2.25, "asymmetry": 0.27}, "C13": {"Vzz_1e21_V_per_m2": 1.22, "asymmetry": 0.23}, "C14": {"Vzz_1e21_V_per_m2": 2.75, "asymmetry": 0.08}, "C15": {"Vzz_1e21_V_per_m2": 2.5, "asymmetry": 0.22}, "C16": {"Vzz_1e21_V_per_m2": 2.82, "asymmetry": 0.05}, "H1": {"Vzz_1e21_V_per_m2": 2.93, "asymmetry": 0.06, "isotope": "2H", "quadrupole_coupling_size_MHz": 0.202, "highest_NQR_line_MHz": 0.154}, "H2": {"Vzz_1e21_V_per_m2": 2.75, "asymmetry": 0.06, "isotope": "2H", "quadrupole_coupling_size_MHz": 0.19, "highest_NQR_line_MHz": 0.145}, "H3": {"Vzz_1e21_V_per_m2": 2.88, "asymmetry": 0.05, "isotope": "2H", "quadrupole_coupling_size_MHz": 0.199, "highest_NQR_line_MHz": 0.152}, "H4": {"Vzz_1e21_V_per_m2": 2.9, "asymmetry": 0.05, "isotope": "2H", "quadrupole_coupling_size_MHz": 0.2, "highest_NQR_line_MHz": 0.153}, "H5": {"Vzz_1e21_V_per_m2": 2.92, "asymmetry": 0.05, "isotope": "2H", "quadrupole_coupling_size_MHz": 0.201, "highest_NQR_line_MHz": 0.153}, "H6": {"Vzz_1e21_V_per_m2": 2.85, "asymmetry": 0.07, "isotope": "2H", "quadrupole_coupling_size_MHz": 0.197, "highest_NQR_line_MHz": 0.151}, "H7": {"Vzz_1e21_V_per_m2": 2.63, "asymmetry": 0.04, "isotope": "2H", "quadrupole_coupling_size_MHz": 0.182, "highest_NQR_line_MHz": 0.138}, "H8": {"Vzz_1e21_V_per_m2": 4.1, "asymmetry": 0.15, "isotope": "2H", "quadrupole_coupling_size_MHz": 0.283, "highest_NQR_line_MHz": 0.223}, "H9": {"Vzz_1e21_V_per_m2": 2.85, "asymmetry": 0.06, "isotope": "2H", "quadrupole_coupling_size_MHz": 0.197, "highest_NQR_line_MHz": 0.151}, "H10": {"Vzz_1e21_V_per_m2": 2.76, "asymmetry": 0.06, "isotope": "2H", "quadrupole_coupling_size_MHz": 0.19, "highest_NQR_line_MHz": 0.146}, "H11": {"Vzz_1e21_V_per_m2": 2.86, "asymmetry": 0.06, "isotope": "2H", "quadrupole_coupling_size_MHz": 0.197, "highest_NQR_line_MHz": 0.151}, "H12": {"Vzz_1e21_V_per_m2": 2.8, "asymmetry": 0.04, "isotope": "2H", "quadrupole_coupling_size_MHz": 0.194, "highest_NQR_line_MHz": 0.147}, "H13": {"Vzz_1e21_V_per_m2": 2.77, "asymmetry": 0.03, "isotope": "2H", "quadrupole_coupling_size_MHz": 0.192, "highest_NQR_line_MHz": 0.145}, "H14": {"Vzz_1e21_V_per_m2": 2.9, "asymmetry": 0.07, "isotope": "2H", "quadrupole_coupling_size_MHz": 0.2, "highest_NQR_line_MHz": 0.154}, "H15": {"Vzz_1e21_V_per_m2": 2.95, "asymmetry": 0.06, "isotope": "2H", "quadrupole_coupling_size_MHz": 0.204, "highest_NQR_line_MHz": 0.156}, "O1": {"Vzz_1e21_V_per_m2": -17.6, "asymmetry": 0.89, "isotope": "17O", "quadrupole_coupling_size_MHz": 10.9, "highest_NQR_line_MHz": 2.94}, "O2": {"Vzz_1e21_V_per_m2": 11.5, "asymmetry": 0.15, "isotope": "17O", "quadrupole_coupling_size_MHz": 7.11, "highest_NQR_line_MHz": 2.12}, "O3": {"Vzz_1e21_V_per_m2": 11.9, "asymmetry": 0.13, "isotope": "17O", "quadrupole_coupling_size_MHz": 7.36, "highest_NQR_line_MHz": 2.2}, "N": {"Vzz_1e21_V_per_m2": -8.54, "asymmetry": 0.21, "Vzz_axis": "at 78° to its shortest bond (to C)", "isotope": "14N", "quadrupole_coupling_size_MHz": 4.22, "highest_NQR_line_MHz": 3.38}, "S": {"Vzz_1e21_V_per_m2": 6.1, "asymmetry": 0.22, "isotope": "33S", "quadrupole_coupling_size_MHz": 10.2, "highest_NQR_line_MHz": 5.16}}}, "ground_state": {"method": "r²SCAN+rVV10", "program": "dft", "energy_above_hull_meV_per_atom": 218, "magnetic_order": "none"}, "notes_on_the_results": {"notes": ["By Löwdin's projections, N's p orbital along the axis of Vzz holds 1.62 electrons, and the two across it 1.21 each on average. These counts move charge from anions to cations, so they compare only between sites with like neighbours, and to about 0.03 electron. In our tests such counts followed large changes of a gradient, but not always those of about 10%.", "Where the asymmetry is near 1, Vzz's sign and axis say little.", "The remaining notes are on the crystal's structure and ground state.", "Its volume ends 7% smaller than in the measured structure from which it began. The calculation leaves out thermal and zero-point expansion."]}, "run_times": {"this_property": ["r²SCAN+rVV10 single point with electric field gradients (72 atoms, 75 k-points): 46 s on 16 vCPUs (Intel Xeon).", "r²SCAN+rVV10 single point (72 atoms, 75 k-points): 88 s on 16 vCPUs (Intel Xeon).", "Together these used 36 vCPU-minutes."]}}